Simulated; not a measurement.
{"property": "formation energy and charge levels of a defect in a 2D semiconductor or insulator", "host": "monolayer GeS (puckered)", "formula": "GeS", "defect": "Sb on a site of Ge", "symbol": "Sb_Ge", "series": ["Atoms on a site of Ge, in monolayer GeS, with what is put in changing", "Monolayers with Sb on the site of a cation, with the host changing"], "method": "Plane-wave PAW DFT in our DFT code, on a free-standing monolayer that repeats only in its plane, with no symmetry and no vibrations. r²SCAN+rVV10 made 69 rough relaxations in a cell of 48 sites at one k-point, from different sites, remade bonds, random moves and net spins, and from the lowest neutral shapes among 120 relaxations in the learned potential PET-MAD and in another. r²SCAN+rVV10 relaxed the lowest few at each charge in the main cell of 100 sites at Γ, and HSE06, which has no dispersion here, relaxed the lowest few of those, and each charge's shape at the next. r²SCAN+rVV10 also tried HSE06's lowest. rev-vdW-DF2 relaxed only r²SCAN+rVV10's lowest, or failing that HSE06's. Each of these three functionals has its own lattice, which is held. Forces were brought under 0.025 eV/Å. The charges from −2 to +2 were tried. The screened hybrid is a single point on HSE06's structure. It is r²SCAN with a share of exact exchange that follows the sheet's calculated screening, from 12% at short range to 100% at long range. Spin–orbit coupling is only in the values that name it, which are single points with any moment along the normal. Each listed charge's lowest state in the main cell was tested by our DFT code's search for lower electronic states. A charged cell is corrected to a lone defect by our own form of the dielectric-slab correction (after Komsa and others, Phys. Rev. X 4, 031044), with r²SCAN+rVV10's static polarisabilities and the far atoms' potentials.", "lab_check_and_known_error": "This kind missed its lab check for levels, sites and ionisation energies, and passed it for the type of doping. The levels were measured by tunnelling in Mo and W dichalcogenides on substrates, while these sheets are free, and are themselves uncertain by 0.1 to 0.35 eV. With spin–orbit shifts added, HSE06's one-electron levels missed 21 measured depths by 0.30 eV on average (14% of the gap, against a mark of 10%), mostly by being shallower, and ordered 87% of clearly different pairs rightly. Its charge transition levels missed 12 by 0.29 eV (15%), the screened hybrid's by 0.27 (14%), and both ordered only 55% rightly. HSE06 had the measured type of doping in 24 of 26 cases, and the site, shape or spin in 10 of 14, some of them measured on thicker crystals, and two hosts' ionisation energies missed by 3% on average. Before doubtful measurements were set aside those were 25 of 29, 10 of 15 and, for three hosts, 6%. No formation energy was checked against a measurement. In r²SCAN+rVV10, and mostly in Mo and W dichalcogenides, a cell about twice as large moved formation energies and levels by 0.02 eV on average (under 1% of the mean energy or gap), though a shallow carrier's can move by 0.2. In that functional VASP repeated 49 formation energies to 0.02 eV on average (0.7% of their mean size), and 99 levels to under 0.01 eV (0.3% of the gap). In 59 cases from across this kind, a search with three times the starts found an HSE06 state that was over 0.1 eV lower (4% of a typical gap) at 10 of 195 charges, by up to 0.85 eV, though at none in a Mo or W dichalcogenide.", "definitions": "A defect counts as named while its guests stay near their sites and no other atom leaves its own by most of a bond. Other defects of the same atoms, such as swaps, weren't searched in full. Charge transition levels are thermodynamic, between the lowest shapes and spins found at each charge, and include the weakly screened energy of charging a sheet in vacuum. Of the band gaps, only the screened hybrid's and G₀W₀'s have that energy too, so a level just beyond another method's edge (a negative depth) can be inside a free sheet's gap. The screened hybrid's depths can be a few tenths of an eV too large, as its gap is mostly wider than G₀W₀'s and lacks spin–orbit coupling. A substrate or a dielectric would narrow the gap, and make donors and acceptors shallower. A carrier spreads over the cell if its mean weight on the outer half of the atoms is over 60% of that on all. A charge that is only such a carrier isn't counted, and a method that doesn't hold a charge has no value for its levels. A defect that is positive at mid-gap acts as a donor, and one that is negative as an acceptor, while a neutral one may still be a deep trap. There two charges are given where a level lies within 0.1 eV, and a neutral defect's spread carrier counts as given up. The screening length is 2π times the in-plane polarisability. One-electron levels are Kohn–Sham eigenvalues above that method's valence band, aligned by the far atoms with no charge correction. They're among the ten bands on either side of the last filled one, less those that spread over the cell. Without spin or spin–orbit coupling each holds two electrons. HSE06's solid reservoirs have r²SCAN+rVV10's cells, which are scaled to its own minimum unless they hold layers, chains or molecules. In a limit that is rich in one of the host's elements, the monolayer sets the other's, and no further compound is considered. A method in which the monolayer is unstable against its elements has no such limits. Heights count from the bent sheet, and nearest atoms are in Å from the defect's middle, with z along the normal. Moments are Hirshfeld's. A small v is a vacancy.", "notes": ["Sb_Ge(0) is counted, in r²SCAN+rVV10 and the runs that start from it, with another shape. There: One Sb lies 0.40 Å outwards and 0.05 Å sideways from a site of Ge, with 2 S at 2.47 Å. From it, that site's other neighbours are 1 S at 3.02 Å.", "Sb_Ge(-2) fits the model of its charge poorly, so its correction is less sure.", "At the charge +2, r²SCAN+rVV10 didn't hold a further hole at the defect."], "host_values": {"lattice_constants_Å": {"HSE06": [3.543, 4.653], "r²SCAN+rVV10": [3.533, 4.606], "rev-vdW-DF2": [3.67, 4.376]}, "bonds_in_HSE06_Å": {"Ge–S": [2.4, 2.41]}, "band_gap_eV": {"HSE06": 2.46, "screened hybrid": 3.46, "r²SCAN+rVV10": 1.98, "rev-vdW-DF2": 1.65, "r²SCAN+rVV10 with spin–orbit coupling": 1.96, "G₀W₀ from r²SCAN, on HSE06's structure": 3.44}, "valence_band_from_the_vacuum_eV": {"HSE06": -5.59, "screened hybrid": -6.14, "r²SCAN+rVV10": -5.34, "rev-vdW-DF2": -5.16, "r²SCAN+rVV10 with spin–orbit coupling": -5.34}, "static_screening_length_in_r²SCAN+rVV10_Å": 34.8, "carriers_trapped_by_the_perfect_sheet": {"about": "In the same cells and methods, the sheet with no defect was searched for a pair of holes or of electrons that traps itself, from joined atoms and broken bonds, and in HSE06 for a single carrier, from a few distortions. A positive depth means that they are lower trapped than in the band, and a negative one that the state is metastable. No barrier to trapping was calculated, and none of this was checked against a measurement.", "states": [{"carriers": "an electron", "structure_in_HSE06": "No bond is made or broken. The sheet bends by 0.1 Å across the cell. The largest moment is 0.28 μB, on Ge.", "transition": "(0/-1)", "below_the_conduction_band_eV": {"HSE06": -0.33, "screened hybrid": 0.19}}, {"carriers": "two electrons", "structure_in_HSE06": "One S lies 0.87 Å outwards and 0.64 Å sideways from a site of S, with 2 Ge at 2.31 Å. From it, that site's other neighbours are 1 Ge at 3.06 Å. Of the host's atoms, these have drawn apart: Ge–S from 2.41 to 3.12 Å and Ge–S from 2.41 to 3.13 Å. The sheet bends by 0.4 Å across the cell.", "transition": "(0/-2)", "below_the_conduction_band_eV": {"HSE06": -0.29, "screened hybrid": 0.2, "r²SCAN+rVV10": -0.5}}, {"carriers": "a hole", "structure_in_HSE06": "No bond is made or broken. The sheet bends by 0.2 Å across the cell. The largest moment is 0.40 μB, on Ge.", "transition": "(+1/0)", "above_the_valence_band_eV": {"HSE06": -0.45, "screened hybrid": 0.01}}, {"carriers": "two holes", "structure_in_HSE06": "One S lies 0.40 Å outwards and 1.13 Å sideways from a site of S, with 3 Ge at 2.27, 2.50 and 2.58 Å. From it, that site's other neighbours are 1 Ge at 4.03 Å. The sheet bends by 0.5 Å across the cell.", "transition": "(+2/0)", "above_the_valence_band_eV": {"HSE06": -0.61, "screened hybrid": -0.24, "r²SCAN+rVV10": -0.97}}]}, "formation_energy_eV_per_formula_unit": {"HSE06": -0.44, "r²SCAN+rVV10": -0.32, "rev-vdW-DF2": -0.46}}, "formation_energy_when_neutral_eV": {"caution": "Some of these results are doubtful; see the notes after them.", "from solid Sb (R-3m) and diamond-structure Ge": {"HSE06": 1.15, "r²SCAN+rVV10": 1.1, "rev-vdW-DF2": 1.13}, "on the two limits": "They are lower bounds, since a guest's own compounds with the host's elements may form first, which can raise them by several eV.", "Ge-rich, with Sb from solid Sb (R-3m)": {"HSE06": 1.15, "r²SCAN+rVV10": 1.1, "rev-vdW-DF2": 1.13}, "S-rich, with Sb from solid Sb (R-3m)": {"HSE06": 0.71, "r²SCAN+rVV10": 0.78, "rev-vdW-DF2": 0.67}, "notes_on_the_results": {"caution": ["At the charge 0, r²SCAN+rVV10 has another shape or spin than HSE06, and rev-vdW-DF2 starts from that."]}}, "charge_with_the_Fermi_level_at_mid_gap": {"HSE06": "+1", "screened hybrid": "+1 or 0", "r²SCAN+rVV10": "+1 or 0", "rev-vdW-DF2": "+1"}, "charges_stable_within_the_gap": {"HSE06": [1, 0, -1], "screened hybrid": [1, 0, -1]}, "charge_transition_levels": [{"transition": "(+1/0)", "caution": "Some of these results are doubtful; see the notes after them.", "from_the_vacuum_eV": {"HSE06": -4.2, "screened hybrid": -4.31, "r²SCAN+rVV10": -4.3, "rev-vdW-DF2": -4.18, "r²SCAN+rVV10 with spin–orbit coupling": -4.32}, "above_the_valence_band_eV": {"HSE06": 1.4, "screened hybrid": 1.83, "r²SCAN+rVV10": 1.04, "rev-vdW-DF2": 0.97, "r²SCAN+rVV10 with spin–orbit coupling": 1.02}, "below_the_conduction_band_eV": {"HSE06": 1.06, "screened hybrid": 1.63, "r²SCAN+rVV10": 0.95, "rev-vdW-DF2": 0.68, "r²SCAN+rVV10 with spin–orbit coupling": 0.94}, "notes_on_the_results": {"caution": ["At the charge 0, r²SCAN+rVV10 has another shape or spin than HSE06, and rev-vdW-DF2 starts from that."]}}, {"transition": "(0/-1)", "caution": "Some of these results are doubtful; see the notes after them.", "from_the_vacuum_eV": {"HSE06": -3.9, "screened hybrid": -3.92, "r²SCAN+rVV10": -3.83, "rev-vdW-DF2": -3.81, "r²SCAN+rVV10 with spin–orbit coupling": -3.83}, "above_the_valence_band_eV": {"HSE06": 1.69, "screened hybrid": 2.22, "r²SCAN+rVV10": 1.51, "rev-vdW-DF2": 1.34, "r²SCAN+rVV10 with spin–orbit coupling": 1.5}, "below_the_conduction_band_eV": {"HSE06": 0.77, "screened hybrid": 1.24, "r²SCAN+rVV10": 0.47, "rev-vdW-DF2": 0.31, "r²SCAN+rVV10 with spin–orbit coupling": 0.45}, "notes_on_the_results": {"caution": ["At the charge 0, r²SCAN+rVV10 has another shape or spin than HSE06, and rev-vdW-DF2 starts from that."]}}, {"transition": "(-1/-2)", "from_the_vacuum_eV": {"HSE06": -2.41, "screened hybrid": -2.52, "r²SCAN+rVV10": -2.52, "rev-vdW-DF2": -2.56, "r²SCAN+rVV10 with spin–orbit coupling": -2.53}, "above_the_valence_band_eV": {"HSE06": 3.19, "screened hybrid": 3.62, "r²SCAN+rVV10": 2.81, "rev-vdW-DF2": 2.59, "r²SCAN+rVV10 with spin–orbit coupling": 2.8}, "below_the_conduction_band_eV": {"HSE06": -0.73, "screened hybrid": -0.16, "r²SCAN+rVV10": -0.83, "rev-vdW-DF2": -0.94, "r²SCAN+rVV10 with spin–orbit coupling": -0.85}, "notes_on_the_results": {"caution": ["In HSE06 and the screened hybrid the perfect sheet's own level for trapped electrons is deeper than this one or within 0.2 eV of it, so in this step the defect holds them little better, if at all."]}}], "agreement_of_the_methods": "HSE06, r²SCAN+rVV10 and rev-vdW-DF2 agree on the sign of the formation energy from the elements, and span 0.05 eV, or 4% of the largest. HSE06, screened hybrid, r²SCAN+rVV10 and rev-vdW-DF2 agree on its charge at mid-gap, though a level lies close to there. From the vacuum, the 4 functionals' (+1/0) levels span 0.13 eV, or 5% of HSE06's gap. From the vacuum, the 4 functionals' (0/-1) levels span 0.11 eV, or 4% of HSE06's gap. From the vacuum, the 4 functionals' (-1/-2) levels span 0.15 eV, or 6% of HSE06's gap.", "states": [{"charge": 1, "method": "HSE06", "net_spin_μB": 0, "structure": "One Sb lies 0.12 Å sideways from a site of Ge, with 3 S at 2.46 Å.", "Bader_charges_e": ["Sb +1.27"], "one_electron_levels_in_the_gap_eV": {"HSE06": ["2.20: empty, 46% on Ge, 39% on S, 15% on Sb", "2.30: empty, 49% on Ge, 36% on S, 15% on Sb"], "r²SCAN+rVV10 with spin–orbit coupling": ["1.66 (×2): empty", "1.77 (×2): empty"]}, "charge_correction_eV": 0.67, "nearest_atoms": ["Sb 0.00 0.00 1.22", "S -1.82 -1.64 0.99", "S 1.82 -1.64 0.98", "S 0.00 0.69 -1.14", "S -1.77 2.94 0.94", "S 1.77 2.94 0.93", "Ge 3.63 0.02 1.23", "Ge -3.63 0.02 1.24"]}, {"charge": 0, "method": "HSE06", "net_spin_μB": 1, "structure": "One Sb lies 0.15 Å outwards and 0.32 Å sideways from a site of Ge, with 2 S at 2.46 and 2.49 Å. From it, that site's other neighbours are 1 S at 2.96 Å.", "largest_moments_μB": ["Sb 0.49", "S 0.14", "Ge 0.06"], "Bader_charges_e": ["Sb +0.93"], "one_electron_levels_in_the_gap_eV": {"HSE06": ["0.91: up, filled, 41% on Sb, 38% on S, 20% on Ge", "2.40: up, empty, 54% on Ge, 35% on S, 11% on Sb", "2.02: down, empty, 36% on S, 33% on Ge, 31% on Sb"], "r²SCAN+rVV10 with spin–orbit coupling": ["0.88: filled", "1.66: empty"]}, "nearest_atoms": ["Sb 0.00 0.00 1.56", "S 0.19 0.62 -0.81", "S -1.56 -1.90 1.16", "S 2.09 -2.04 1.07", "Ge -3.29 -0.20 1.45", "S -1.55 3.01 1.08", "Ge 3.75 -0.40 1.43", "S 1.99 2.91 1.13"], "next_states_found": [{"higher_by_eV": {"HSE06": 0.03}, "net_spin_μB": 1, "structure": "One Sb lies 0.43 Å outwards and 0.10 Å sideways from a site of Ge, with 2 S at 2.47 Å. From it, that site's other neighbours are 1 S at 3.07 Å. The sheet bends by 0.1 Å across the cell."}]}, {"charge": -1, "method": "HSE06", "net_spin_μB": 0, "structure": "One Sb lies 0.26 Å outwards and 0.56 Å sideways from a site of Ge, with 2 S at 2.48 and 2.50 Å and 1 Ge at 2.75 Å. From it, that site's other neighbours are 1 S at 3.34 Å. Of the host's atoms, these have drawn apart: Ge–S from 2.41 to 3.03 Å. The sheet bends by 0.4 Å across the cell.", "Bader_charges_e": ["Sb +0.69"], "one_electron_levels_in_the_gap_eV": {"HSE06": ["0.66: filled, 34% on Ge, 34% on S, 31% on Sb"], "r²SCAN+rVV10 with spin–orbit coupling": ["0.68 (×2): filled"]}, "charge_correction_eV": 0.64, "nearest_atoms": ["Sb 0.00 0.00 1.88", "S 0.41 0.61 -0.49", "S -1.30 -2.09 1.45", "S 2.40 -2.21 1.17", "Ge -2.74 -0.13 1.82", "S -1.26 3.11 1.23", "Ge 4.02 -0.60 1.59", "S 2.27 2.96 1.33", "Ge -1.24 -2.49 -0.95", "Ge 2.29 2.09 -0.90"]}, {"charge": -2, "method": "HSE06", "net_spin_μB": 1, "structure": "One Sb lies 0.65 Å outwards and 0.65 Å sideways from a site of Ge, with 1 S at 2.50 Å and 1 Ge at 2.66 Å. From it, that site's other neighbours are 2 S at 3.11 and 3.44 Å. Of the host's atoms, these have drawn apart: Ge–S from 2.41 to 3.17 Å. The sheet bends by 0.4 Å across the cell.", "largest_moments_μB": ["Sb 0.62", "S 0.10", "Ge 0.05"], "Bader_charges_e": ["Sb +0.35"], "one_electron_levels_in_the_gap_eV": {"HSE06": ["0.13: up, filled, 61% on S, 39% on Ge", "0.75: up, filled, 36% on Ge, 33% on Sb, 30% on S", "1.28: up, filled, 47% on Sb, 33% on S, 20% on Ge", "0.00: down, filled, 58% on S, 41% on Ge", "0.16: down, filled, 61% on S, 38% on Ge", "0.88: down, filled, 38% on Ge, 32% on Sb, 29% on S", "2.36: down, empty, 49% on Ge, 29% on S, 21% on Sb"], "r²SCAN+rVV10 with spin–orbit coupling": ["0.14 (×2): filled", "0.77: filled", "0.86: filled", "1.26: filled"]}, "charge_correction_eV": 2.64, "nearest_atoms": ["Sb 0.00 0.00 2.26", "S 0.61 0.64 -0.73", "S -1.25 -2.06 1.60", "Ge -2.64 -0.04 1.93", "S 2.52 -2.10 1.23", "S -1.09 3.11 1.21", "Ge 4.11 -0.45 1.53", "Ge -1.14 -2.34 -0.79", "S 2.41 2.98 1.20", "Ge 2.37 2.11 -1.10"], "next_states_found": [{"higher_by_eV": {"HSE06": 0.13}, "net_spin_μB": 1, "structure": "One Sb lies 0.85 Å beyond the sheet's outer plane of atoms, bridging two atoms, with 1 S at 2.50 Å and 1 Ge at 2.76 Å. A site of Ge is empty, and around it S–S is 3.69, 3.81 and 4.06 Å, against 3.54 Å in the perfect sheet. Of the host's atoms, these have drawn apart: Ge–S from 2.41 to 3.00 Å. The sheet bends by 0.2 Å across the cell."}]}], "lowest_neutral_shapes_of_the_search": [{"method": "r²SCAN+rVV10, roughly, in the small cell", "above_the_lowest_eV": 0.0, "net_spin_μB": 1, "structure": "One Sb lies 0.41 Å outwards and 0.07 Å sideways from a site of Ge, with 2 S at 2.47 Å. From it, that site's other neighbours are 1 S at 3.06 Å."}, {"method": "r²SCAN+rVV10, roughly, in the small cell", "above_the_lowest_eV": 0.01, "net_spin_μB": 1, "structure": "One Sb lies 0.15 Å outwards and 0.33 Å sideways from a site of Ge, with 3 S at 2.47, 2.50 and 2.90 Å."}], "run_times": ["r²SCAN+rVV10 single point in our DFT code (48 atoms): 17 s on 4 vCPUs (AMD EPYC).", "r²SCAN+rVV10 rough relaxations of the search, up to eight in turn, in our DFT code, 17 runs (48 atoms): 44 to 2,274 s each on 4 vCPUs (AMD EPYC, Intel Xeon).", "relaxations with a learned potential, and not DFT (48 atoms): 2 s on one shared H100.", "relaxations with the learned potential PET-MAD, and not DFT (48 atoms): 93 s on 16 vCPUs (AMD EPYC).", "r²SCAN+rVV10 single point in our DFT code, 6 runs (100 atoms): 24 to 108 s each on 16 vCPUs (AMD EPYC, Intel Xeon).", "r²SCAN+rVV10 relaxation in our DFT code, 9 runs (100 atoms): 48 to 298 s each on 16 vCPUs (AMD EPYC, Intel Xeon).", "HSE06 single point in our DFT code (100 atoms): 12 s on one H200.", "HSE06 relaxation in our DFT code, 7 runs (100 atoms): 11 to 22 s each on one H200.", "HSE06 relaxation in our DFT code, 6 runs (100 atoms): 15 to 25 s each on one H100.", "HSE06 search for a lower electronic state in our DFT code, 3 runs (100 atoms): 23 to 26 s each on one H200.", "r²SCAN+rVV10 search for a lower electronic state in our DFT code, 5 runs (100 atoms): 69 to 377 s each on 16 vCPUs (AMD EPYC, Intel Xeon).", "screened hybrid single point in our DFT code (100 atoms): 23 s on one H200.", "screened hybrid single point with a search for a lower electronic state in our DFT code, 3 runs (100 atoms): 28 to 64 s each on one H200.", "rev-vdW-DF2 single point in our DFT code (100 atoms): 49 s on 16 vCPUs (Intel Xeon).", "rev-vdW-DF2 relaxation with a search for a lower electronic state in our DFT code, 4 runs (100 atoms): 58 to 263 s each on 16 vCPUs (AMD EPYC, Intel Xeon).", "r²SCAN+rVV10 spin–orbit single point in our DFT code (100 atoms): 9 s on one H200.", "r²SCAN+rVV10 spin–orbit single point with a search for a lower electronic state in our DFT code, 2 runs (100 atoms): 10 s each on one H200.", "HSE06 search for a lower electronic state in our DFT code (100 atoms): 690 s on 16 vCPUs (AMD EPYC).", "r²SCAN+rVV10 spin–orbit single point with a search for a lower electronic state in our DFT code, 2 runs (100 atoms): 24 to 40 s each on one H100.", "HSE06 search for a lower electronic state in our DFT code (100 atoms): 28 s on one H100.", "screened hybrid single point with a search for a lower electronic state in our DFT code (100 atoms): 78 s on one H100."]}